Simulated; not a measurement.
{"subject": "Diffusion of Cu along the Σ9 (114)[1-10] symmetric tilt boundary of Al (fcc)", "series": ["Solutes and the host's own atoms diffusing along the Σ9 (114)[1-10] symmetric tilt boundary of Al (fcc), in which the moving element changes", "Diffusion of Cu along grain boundaries of Al (fcc), in which the boundary changes", "Diffusion of Cu along the Σ9 (114)[1-10] symmetric tilt boundary of metals, in which the host changes"], "method": "Plane-wave PAW r²SCAN, at a cutoff of 450 eV, with no spin–orbit coupling, zero-point energy, tunnelling or entropy. The periodic cell has 240 sites and one defect, 11.3 Å from its images. Its size is fixed, as are the atoms at its second boundary, 14.5 Å away. The perfect crystal's cell has 108 sites, and meshes that are about as dense. A learned potential proposed the defect's forms and the hops between them, some of several atoms at once, within about 4.5 Å of the boundary. An optimiser of ours then relaxed on r²SCAN's forces the forms that might be lowest, and the forms and saddles of the lowest routes, aiming at 0.03 eV/Å, on 3 k-points and with a Gaussian smearing of 0.25 eV. Those runs had no spin. It passed by those of the host's hops that the potential, corrected by the case's DFT results, put about 0.3 eV or more under their route's top. Hops in which atoms pass from site to site in a ring round the cell were left out. Each relaxed hop was traced from end to end, in steps that move no atom by more than about 1 Å, so a short one may have no points but its ends and its top. No frequencies were calculated. Each energy is a single point on 15 k-points, with a search for lower electronic states, extrapolated from a smearing of 0.15 eV. There the program solves a few k-points and interpolates to the rest, and the search's trials take a coarser mesh. The other methods are such single points on r²SCAN's deciding structures, on 15 k-points, scaled to their own volume of Al: PBEsol (360 eV, lengths × 1.0048) and RPBE (360 eV, lengths × 1.0177). Lengths, charges and moments are r²SCAN's. A route is a chain of hops that carries Cu on without end, at least partly along the named direction, and its migration barrier is its highest point over that defect's lowest form. A guest and its vacancy or extra atom travel together, within about half the cell's width, so routes on which they part are left out. Each activation energy counts from the lowest state in its own cell, so where the boundary binds the mover it can have a higher one than the crystal and still carry more. An activation energy adds the cost of forming that defect from the lowest state of Cu in the same cell, with the host's atoms taken from or given to the perfect crystal.", "known_errors": "In random cases without a gap, a second search, twice as hard and on another potential, changed the easiest direction's value by 0.03 eV on average (2% of the mean value), and by over 0.1 eV in 4 of 32, and the other direction's by 0.02 eV on average (1% of the mean value), and by over 0.1 eV in 3 of 32. In tests, mostly of metals' grain boundaries, a new search in a cell of about twice the area changed the easiest direction's value by 0.15 eV on average (8% of the mean value), and by over 0.1 eV in 7 of 12, and the other direction's by 0.13 eV on average (6% of the mean value), and by over 0.1 eV in 3 of 11. One ordered boundary or interface at 0 K isn't a real one, which is more disordered and has many routes.", "lab_check": "This sort missed its lab check, of activation energies in metals. Differences between guests in one metal were off by 0.41 eV, or 148% of their measured size. Differences between metals' self-diffusion were off by 0.50 eV, or 54% of their measured size. Most guests' measurements are of the triple product, which includes segregation, and were compared with the route's top over the guest in the perfect crystal. The median of three of our higher-energy boundaries stood for a polycrystal. Each was taken in its easiest direction, though a real polycrystal needs the harder ones too.", "clean_boundary": {"method": "r²SCAN", "crystal": "fcc", "sigma": 9, "disorientation_deg": 38.94, "energy_J_m2": 0.528, "excess_volume_A": 0.39, "work_of_separation_J_m2": 1.76, "roomiest_hole_radius_A": 2.2, "roomiest_hole_radius_in_the_bulk_A": 2.0, "repeat_in_coincidence_cells": 1, "found_by": "A search of 1,203 trials on interatomic potentials, ranked by the learned PET-MAD, varied the grains' slide, the boundary's number of atoms and its repeat, at the crystal's composition. r²SCAN relaxed the lowest candidates, and this is the lowest of those that ended soundly, or the simplest that ties with it."}, "doubts": ["Some of these results are doubtful; see the notes after them."], "in_the_perfect_crystal": [{"defect": "Cu on a site", "searched": {"PET-MAD": {"starts": 5, "forms": 1}, "r²SCAN": {"forms": 1}}, "forms": [{"form": "A", "Cu": {"neighbours_A": {"Al": [2.77, 2.77, 2.78, 2.78, 2.78, 2.78, 2.79, 2.79, 2.79, 2.79, 2.79, 2.79]}, "next_atom_beyond_those_A": 3.99, "Voronoi_volume_A3": 15.3, "from_the_nearest_Al_site_A": 0.01}, "over_the_lowest_form_eV": {"r²SCAN": 0.0}}], "lowest_form_over_the_lowest_state_of_Cu_here_eV": {"r²SCAN": 0.0, "PBEsol": 0.0, "RPBE": 0.0}}, {"defect": "Cu in place of Al, with one Al vacancy", "searched": {"PET-MAD": {"starts": 20, "forms": 4, "paths": 6}, "r²SCAN": {"forms": 4, "paths": 2}}, "forms": [{"form": "A", "Cu": {"neighbours_A": {"Al": [2.73, 2.75, 2.75, 2.75, 2.75, 2.75, 2.75, 2.76, 2.76, 2.78, 2.79]}, "next_atom_beyond_those_A": 3.96, "Voronoi_volume_A3": 15.8, "from_the_nearest_Al_site_A": 0.06}, "emptiest_Al_site_before_it_was_emptied": {"neighbours_A": {"Al": [2.82, 2.82, 2.82, 2.82, 2.82, 2.82, 2.82, 2.82, 2.82, 2.82, 2.82, 2.82]}, "next_atom_beyond_those_A": 3.99, "Voronoi_volume_A3": 15.9}, "nearest_atom_to_that_site_now_A": 2.71, "Cu_to_that_A": 2.89, "over_the_lowest_form_eV": {"r²SCAN": 0.0}}, {"form": "B", "Cu": {"neighbours_A": {"Al": [2.76, 2.77, 2.77, 2.77, 2.78, 2.78, 2.79, 2.79, 2.8, 2.8, 2.8, 2.82]}, "next_atom_beyond_those_A": 3.98, "Voronoi_volume_A3": 15.3, "from_the_nearest_Al_site_A": 0.04}, "emptiest_Al_site_before_it_was_emptied": {"neighbours_A": {"Al": [2.82, 2.82, 2.82, 2.82, 2.82, 2.82, 2.82, 2.82, 2.82, 2.82, 2.82, 2.82]}, "next_atom_beyond_those_A": 3.99, "Voronoi_volume_A3": 15.9}, "nearest_atom_to_that_site_now_A": 2.78, "Cu_to_that_A": 5.61, "over_the_lowest_form_eV": {"r²SCAN": 0.02}}], "lowest_form_over_the_lowest_state_of_Cu_here_eV": {"r²SCAN": 0.73, "PBEsol": 0.75, "RPBE": 0.64}, "main_hops": [{"hop": 1, "between_forms": ["A", "A"], "atoms_that_move_A": [["Cu", 2.95]], "Cu_at_the_top": {"neighbours_A": {"Al": [2.47, 2.47, 2.47, 2.47, 3.02, 3.02, 3.04, 3.04]}, "next_atom_beyond_those_A": 3.71, "Voronoi_volume_A3": 18.8}, "top_over_its_two_ends_eV": {"r²SCAN": [0.65, 0.65]}, "top_over_the_lowest_form_eV": {"r²SCAN": 0.65}}], "lowest_route_in_any_direction": {"hops_in_a_repeat": 4, "repeat_A": 2.83, "highest_hop": 1, "migration_barrier_eV": {"r²SCAN": 0.65, "PBEsol": 0.59, "RPBE": 0.51}}}, {"defect": "Cu as an interstitial, or on a site beside an interstitial Al atom", "not_calculated": "The learned potential put this defect's forms, and any routes that it found, over 1 eV above another's."}], "at_the_boundary": [{"defect": "Cu on a site", "searched": {"PET-MAD": {"starts": 27, "forms": 11}, "r²SCAN": {"forms": 4}}, "forms": [{"form": "A", "Cu": {"height_A": 2.32, "neighbours_A": {"Al": [2.63, 2.64, 2.66, 2.66, 2.66, 2.66, 2.66, 2.7, 2.79, 2.8]}, "next_atom_beyond_those_A": 3.36, "Voronoi_volume_A3": 15.0, "from_the_nearest_Al_site_A": 0.21}, "over_the_lowest_form_eV": {"r²SCAN": 0.0}}, {"form": "B", "Cu": {"height_A": 1.4, "neighbours_A": {"Al": [2.55, 2.62, 2.62, 2.69, 2.7, 2.76, 2.76, 2.8, 2.86, 2.86, 2.99]}, "next_atom_beyond_those_A": 3.75, "Voronoi_volume_A3": 15.1, "from_the_nearest_Al_site_A": 0.1}, "over_the_lowest_form_eV": {"r²SCAN": 0.05}}]}, {"defect": "Cu in place of Al, with one Al vacancy", "searched": {"PET-MAD": {"starts": 234, "forms": 229, "paths": 339}, "r²SCAN": {"forms": 21, "paths": 16, "further_tops_looked_at": 6}}, "forms": [{"form": "A", "Cu": {"height_A": 0.0, "neighbours_A": {"Al": [2.56, 2.56, 2.59, 2.59, 2.62, 2.62, 2.64, 2.64, 2.74, 2.8]}, "next_atom_beyond_those_A": 3.7, "Voronoi_volume_A3": 14.0, "from_the_nearest_Al_site_A": 0.41}, "emptiest_Al_site_before_it_was_emptied": {"height_A": 0.0, "neighbours_A": {"Al": [2.69, 2.69, 2.69, 2.69, 2.82, 2.82, 2.88, 2.88, 2.88, 2.88, 3.05, 3.05]}, "next_atom_beyond_those_A": 3.87, "Voronoi_volume_A3": 16.0}, "nearest_atom_to_that_site_now_A": 2.36, "Cu_to_that_A": 2.94, "host_atoms_well_off_their_sites": 4, "over_the_lowest_form_eV": {"r²SCAN": 0.0}}, {"form": "B", "Cu": {"height_A": 1.39, "neighbours_A": {"Al": [2.53, 2.58, 2.59, 2.65, 2.65, 2.69, 2.75, 2.77, 2.81, 3.03]}, "next_atom_beyond_those_A": 3.72, "Voronoi_volume_A3": 15.5, "from_the_nearest_Al_site_A": 0.15}, "emptiest_Al_site_before_it_was_emptied": {"height_A": 1.31, "neighbours_A": {"Al": [2.62, 2.75, 2.75, 2.77, 2.77, 2.82, 2.82, 2.87, 2.88, 2.88, 2.93]}, "next_atom_beyond_those_A": 3.81, "Voronoi_volume_A3": 16.3}, "nearest_atom_to_that_site_now_A": 2.4, "Cu_to_that_A": 2.94, "over_the_lowest_form_eV": {"r²SCAN": 0.17}}, {"form": "C", "Cu": {"height_A": 1.42, "neighbours_A": {"Al": [2.54, 2.59, 2.63, 2.64, 2.65, 2.65, 2.66, 2.76, 2.81, 2.87]}, "next_atom_beyond_those_A": 3.7, "Voronoi_volume_A3": 14.9, "from_the_nearest_Al_site_A": 0.14}, "emptiest_Al_site_before_it_was_emptied": {"height_A": 0.0, "neighbours_A": {"Al": [2.69, 2.69, 2.69, 2.69, 2.82, 2.82, 2.88, 2.88, 2.88, 2.88, 3.05, 3.05]}, "next_atom_beyond_those_A": 3.87, "Voronoi_volume_A3": 16.0}, "nearest_atom_to_that_site_now_A": 2.39, "Cu_to_that_A": 3.01, "host_atoms_well_off_their_sites": 4, "over_the_lowest_form_eV": {"r²SCAN": 0.22}}, {"form": "D", "Cu": {"height_A": 1.4, "neighbours_A": {"Al": [2.56, 2.63, 2.64, 2.66, 2.66, 2.77, 2.78, 2.83, 2.84, 2.85, 2.93]}, "next_atom_beyond_those_A": 3.73, "Voronoi_volume_A3": 15.1, "from_the_nearest_Al_site_A": 0.1}, "emptiest_Al_site_before_it_was_emptied": {"height_A": 0.0, "neighbours_A": {"Al": [2.82, 2.82, 2.95, 2.95, 3.05, 3.05, 3.06, 3.06, 3.08, 3.08, 3.08, 3.08]}, "next_atom_beyond_those_A": 4.08, "Voronoi_volume_A3": 19.5}, "nearest_atom_to_that_site_now_A": 2.81, "Cu_to_that_A": 5.07, "over_the_lowest_form_eV": {"r²SCAN": 0.36}}, {"form": "E", "Cu": {"height_A": 2.52, "neighbours_A": {"Al": [2.65, 2.66, 2.73, 2.73, 2.76, 2.76, 2.79, 2.79, 2.87, 2.88, 2.88]}, "next_atom_beyond_those_A": 3.96, "Voronoi_volume_A3": 16.2, "from_the_nearest_Al_site_A": 0.12, "Bader_charge_e": -0.85}, "emptiest_Al_site_before_it_was_emptied": {"height_A": 1.38, "neighbours_A": {"Al": [2.77, 2.8, 2.8, 2.82, 2.82, 2.89, 2.93, 2.93, 2.94, 2.94, 3.08, 3.08]}, "next_atom_beyond_those_A": 3.95, "Voronoi_volume_A3": 17.1}, "nearest_atom_to_that_site_now_A": 2.6, "Cu_to_that_A": 3.01, "over_the_lowest_form_eV": {"r²SCAN": 0.59}}, {"form": "F", "Cu": {"height_A": 1.53, "neighbours_A": {"Al": [2.67, 2.68, 2.71, 2.72, 2.73, 2.74, 2.75, 2.9, 2.91, 3.14, 3.15]}, "next_atom_beyond_those_A": 3.96, "Voronoi_volume_A3": 16.7, "from_the_nearest_Al_site_A": 0.15, "Bader_charge_e": -0.84}, "emptiest_Al_site_before_it_was_emptied": {"height_A": 2.45, "neighbours_A": {"Al": [2.77, 2.77, 2.78, 2.78, 2.82, 2.82, 2.88, 2.88, 2.88, 2.88, 2.89, 2.98]}, "next_atom_beyond_those_A": 4.0, "Voronoi_volume_A3": 16.3}, "nearest_atom_to_that_site_now_A": 2.65, "Cu_to_that_A": 2.85, "over_the_lowest_form_eV": {"r²SCAN": 0.71}}, {"form": "G", "Cu": {"height_A": 1.64, "neighbours_A": {"Al": [2.65, 2.67, 2.68, 2.7, 2.72, 2.72, 2.73, 2.73, 2.8]}, "next_atom_beyond_those_A": 3.21, "Voronoi_volume_A3": 16.1, "from_the_nearest_Al_site_A": 0.31, "Bader_charge_e": -1.0}, "emptiest_Al_site_before_it_was_emptied": {"height_A": 0.0, "neighbours_A": {"Al": [2.82, 2.82, 2.88, 2.88, 2.88, 2.88, 2.93, 2.93, 2.93, 2.93, 2.93, 2.93]}, "next_atom_beyond_those_A": 4.07, "Voronoi_volume_A3": 17.4}, "nearest_atom_to_that_site_now_A": 2.72, "Cu_to_that_A": 3.04, "over_the_lowest_form_eV": {"r²SCAN": 0.72}}], "main_hops": [{"hop": 1, "between_forms": ["B", "one that isn't listed"], "atoms_that_move_A": [["Al", 2.48]], "Al_at_the_top": {"height_A": 0.76, "neighbours_A": {"Cu": [2.42], "Al": [2.57, 2.59, 2.75, 2.77, 2.79, 2.84]}, "next_atom_beyond_those_A": 3.32, "Voronoi_volume_A3": 18.8}, "top_over_the_lowest_form_eV": {"r²SCAN": 0.49}}, {"hop": 2, "between_forms": ["B", "B"], "atoms_that_move_A": [["Cu", 3.06]], "Cu_at_the_top": {"height_A": 1.01, "neighbours_A": {"Al": [2.43, 2.43, 2.57, 2.61, 2.67, 2.78]}, "next_atom_beyond_those_A": 3.09, "Voronoi_volume_A3": 17.4}, "top_over_its_two_ends_eV": {"r²SCAN": [0.36, 0.36]}, "top_over_the_lowest_form_eV": {"r²SCAN": 0.52}}, {"hop": 3, "between_forms": ["D", "C"], "atoms_that_move_A": [["Al", 2.51], ["Al", 1.41], ["Al", 1.38], ["Al", 1.37]], "Al_at_the_top": {"height_A": 0.0, "neighbours_A": {"Al": [2.64, 2.64, 2.66, 2.7, 2.73, 2.89, 3.03]}, "next_atom_beyond_those_A": 3.62, "Voronoi_volume_A3": 21.4}, "top_over_its_two_ends_eV": {"r²SCAN": [0.21, 0.35]}, "top_over_the_lowest_form_eV": {"r²SCAN": 0.57}}, {"hop": 4, "between_forms": ["one that isn't listed", "one that isn't listed"], "atoms_that_move_A": [["Cu", 2.28], ["Al", 1.06]], "Cu_at_the_top": {"height_A": 1.94, "neighbours_A": {"Al": [2.49, 2.49, 2.5, 2.59, 2.65, 2.83]}, "next_atom_beyond_those_A": 3.43, "Voronoi_volume_A3": 18.7}, "top_over_the_lowest_form_eV": {"r²SCAN": 1.04}}, {"hop": 5, "between_forms": ["one that isn't listed", "E"], "atoms_that_move_A": [["Al", 2.68]], "Al_at_the_top": {"height_A": 2.61, "neighbours_A": {"Cu": [2.47], "Al": [2.61, 2.65, 2.66, 2.8, 2.99, 3.2, 3.22]}, "next_atom_beyond_those_A": 3.54, "Voronoi_volume_A3": 20.1, "Bader_charge_e": 0.05}, "top_over_the_lowest_form_eV": {"r²SCAN": 1.05}}, {"hop": 6, "between_forms": ["E", "F"], "atoms_that_move_A": [["Cu", 2.97]], "Cu_at_the_top": {"height_A": 1.88, "neighbours_A": {"Al": [2.5, 2.51, 2.51, 2.53]}, "next_atom_beyond_those_A": 3.0, "Voronoi_volume_A3": 19.1}, "top_over_its_two_ends_eV": {"r²SCAN": [0.48, 0.36]}, "top_over_the_lowest_form_eV": {"r²SCAN": 1.07}}, {"hop": 7, "between_forms": ["F", "G"], "atoms_that_move_A": [["Al", 2.75]], "Al_at_the_top": {"height_A": 1.17, "neighbours_A": {"Cu": [2.54], "Al": [2.64, 2.67, 2.82, 2.87, 2.95, 3.09]}, "next_atom_beyond_those_A": 3.33, "Voronoi_volume_A3": 20.9, "Bader_charge_e": 0.19}, "top_over_its_two_ends_eV": {"r²SCAN": [0.38, 0.36]}, "top_over_the_lowest_form_eV": {"r²SCAN": 1.08}}], "lowest_route_along_[1-10]": {"highest_hop": 3, "migration_barrier_eV": {"r²SCAN": 0.57, "PBEsol": 0.69, "RPBE": 0.53}}, "lowest_route_along_[22-1]": {"hops_in_a_repeat": 21, "repeat_A": {"[1-10]": 2.82, "[22-1]": 11.98}, "highest_hop": 7, "migration_barrier_eV": {"r²SCAN": 1.08, "PBEsol": 1.08, "RPBE": 0.85}}}, {"defect": "Cu as an interstitial, or on a site beside an interstitial Al atom", "searched": {"PET-MAD": {"starts": 163, "forms": 38, "paths": 950}, "r²SCAN": {"forms": 9, "paths": 6, "further_tops_looked_at": 24}}, "forms": [{"form": "A", "Cu": {"height_A": 1.34, "neighbours_A": {"Al": [2.39, 2.4, 2.43, 2.43, 2.49, 2.49, 2.58, 2.67]}, "next_atom_beyond_those_A": 3.41, "Voronoi_volume_A3": 12.8, "from_the_nearest_Al_site_A": 1.97, "Bader_charge_e": -2.96}, "over_the_lowest_form_eV": {"r²SCAN": 0.0}}, {"form": "B", "Cu": {"height_A": 0.0, "neighbours_A": {"Al": [2.39, 2.39, 2.39, 2.4, 2.4, 2.4, 2.58, 2.58]}, "next_atom_beyond_those_A": 3.42, "Voronoi_volume_A3": 12.1, "from_the_nearest_Al_site_A": 2.06, "Bader_charge_e": -3.48}, "over_the_lowest_form_eV": {"r²SCAN": 0.54}}, {"form": "C", "Cu": {"height_A": 0.01, "neighbours_A": {"Al": [2.54, 2.6, 2.62, 2.63, 2.65, 2.67, 2.68, 2.72, 2.74, 2.86, 2.88]}, "next_atom_beyond_those_A": 3.73, "Voronoi_volume_A3": 14.2, "from_the_nearest_Al_site_A": 0.42}, "Al_atom_farthest_off_a_site": {"height_A": 0.71, "neighbours_A": {"Al": [2.62, 2.64, 2.72, 2.72, 2.78, 2.85, 2.87, 2.92, 3.09]}, "next_atom_beyond_those_A": 3.65, "Voronoi_volume_A3": 18.0, "from_the_nearest_Al_site_A": 1.5}, "Cu_to_that_A": 4.3, "host_atoms_well_off_their_sites": 3, "over_the_lowest_form_eV": {"r²SCAN": 0.72}}], "lowest_form_over_the_lowest_state_of_Cu_here_eV": {"r²SCAN": 0.0, "PBEsol": 0.0, "RPBE": 0.0}, "main_hops": [{"hop": 1, "between_forms": ["A", "A"], "atoms_that_move_A": [["Cu", 2.82]], "Cu_at_the_top": {"height_A": 0.44, "neighbours_A": {"Al": [2.25, 2.35, 2.35, 2.47, 2.65, 2.65, 2.7]}, "next_atom_beyond_those_A": 3.26, "Voronoi_volume_A3": 14.3}, "top_over_its_two_ends_eV": {"r²SCAN": [1.02, 1.02]}, "top_over_the_lowest_form_eV": {"r²SCAN": 1.02}}, {"hop": 2, "between_forms": ["C", "B"], "atoms_that_move_A": [["Cu", 2.84], ["Al", 1.99], ["Al", 1.68], ["Al", 1.15]], "Cu_at_the_top": {"height_A": 0.03, "neighbours_A": {"Al": [2.26, 2.26, 2.27, 2.27, 2.46]}, "next_atom_beyond_those_A": 3.22, "Voronoi_volume_A3": 13.9}, "top_over_its_two_ends_eV": {"r²SCAN": [1.5, 1.69]}, "top_over_the_lowest_form_eV": {"r²SCAN": 2.23}}], "lowest_route_along_[1-10]": {"hops_in_a_repeat": 1, "repeat_A": {"[1-10]": 2.82, "[22-1]": 0.0}, "highest_hop": 1, "migration_barrier_eV": {"r²SCAN": 1.02, "PBEsol": 0.93, "RPBE": 0.85}}, "lowest_route_along_[22-1]": {"hops_in_a_repeat": 6, "repeat_A": {"[1-10]": 0.0, "[22-1]": 11.98}, "highest_hop": 2, "migration_barrier_eV": {"r²SCAN": 2.23, "PBEsol": 1.94, "RPBE": 1.82}}}], "result": {"in the perfect crystal": {"carried_in_r²SCAN_by": "Cu in place of Al, with one Al vacancy", "activation_energy_eV": {"r²SCAN": 1.39, "PBEsol": 1.34, "RPBE": 1.14}}, "along [1-10]": {"carried_in_r²SCAN_by": "Cu as an interstitial, or on a site beside an interstitial Al atom", "activation_energy_eV": {"r²SCAN": 1.02, "PBEsol": 0.93, "RPBE": 0.85}}, "along [22-1]": {"carried_in_r²SCAN_by": "Cu in place of Al, with one Al vacancy", "activation_energy_eV": {"r²SCAN": 1.64, "PBEsol": 1.67, "RPBE": 1.35}}, "segregation_energy_eV_negative_if_bound": {"r²SCAN": -0.36, "PBEsol": -0.4, "RPBE": -0.29}, "easiest_top_over_the_lowest_state_in_the_perfect_crystal_eV": {"r²SCAN": 0.66, "PBEsol": 0.53, "RPBE": 0.56}, "easiest_direction_less_the_perfect_crystal_eV": {"r²SCAN": -0.37, "PBEsol": -0.41, "RPBE": -0.29}, "agreement": "The methods agree on the sign. In r²SCAN, PBEsol and RPBE the activation energy is lower along the boundary. They span 0.12 eV, or 29% of the largest.", "with_the_segregation_energy_counted": {"about": "That difference plus the segregation energy is the change in the activation energy of the flux of Cu, while it's dilute and in equilibrium with the perfect crystal. A strongly bound one soon fills its sites, and then gains less.", "easiest_direction_less_the_perfect_crystal_eV": {"r²SCAN": -0.73, "PBEsol": -0.81, "RPBE": -0.58}, "agreement": "The methods agree on the sign. In r²SCAN, PBEsol and RPBE that flux has a lower activation energy along the boundary. They span 0.23 eV, or 28% of the largest."}, "log10_rates": {"about": "The common logarithm of (kT/h) exp(−E/kT), per second, with that activation energy as E. The prefactor is assumed, and entropies and correlation are left out, so it may be off by a few powers of ten.", "at_100_C": {"easiest direction": {"r²SCAN": -0.9, "PBEsol": 0.3, "RPBE": 1.4, "spread": 2.3}, "perfect crystal": {"r²SCAN": -5.9, "PBEsol": -5.2, "RPBE": -2.5, "spread": 3.4}}, "at_400_C": {"easiest direction": {"r²SCAN": 5.5, "PBEsol": 6.2, "RPBE": 6.8, "spread": 1.3}, "perfect crystal": {"r²SCAN": 2.7, "PBEsol": 3.1, "RPBE": 4.6, "spread": 1.9}}}}, "structures": {"of": "Cu as an interstitial, or on a site beside an interstitial Al atom, at the boundary, relaxed in r²SCAN", "cell_A": [[11.2986, 0.0, 0.0], [5.6493, 11.984, 0.0], [0.0, 0.0, 29.0251]], "boundary_at_z_A": 14.51, "symbols": "Al Al Al Al Al Al Al Al Al Al Al Al Al Al Al Al Al Al Al Al Al Al Al Al Al Al Al Al Al Al Al Al Al Al Al Al Al Al Al Al Al Al Al Al Al Al Al Al Al Al Al Al Al Al Al Al Al Al Al Al Al Al Al Al Al Al Al Al Al Al Al Al Al Al Al Al Al Al Al Al Al Al Al Al Al Al Al Al Al Al Al Al Al Al Al Al Al Al Al Al Al Al Al Al Al Al Al Al Al Al Al Al Al Al Al Al Al Al Al Al Al Al Al Al Al Al Al Al Al Al Al Al Al Al Al Al Al Al Al Al Al Al Al Al Al Al Al Al Al Al Al Al Al Al Al Al Al Al Al Al Al Al Al Al Al Al Al Al Al Al Al Al Al Al Al Al Al Al Al Al Al Al Al Al Al Al Al Al Al Al Al Al Al Al Al Al Al Al Al Al Al Al Al Al Al Al Al Al Al Al Al Al Al Al Al Al Al Al Al Al Al Al Al Al Al Al Al Al Al Al Al Al Al Al Al Al Al Al Al Al Cu", "lowest_form_A": [[0.0, 8.82, 0.0], [1.41, 11.52, 0.0], [1.41, 4.05, 0.0], [1.41, 6.67, 1.31], [0.0, 1.89, 1.38], [0.0, 1.89, 27.64], [1.41, 6.67, 27.72], [2.82, 8.82, 0.0], [4.24, 11.52, 0.0], [4.24, 4.05, 0.0], [4.24, 6.67, 1.31], [2.82, 1.89, 1.38], [2.82, 1.89, 27.64], [4.24, 6.67, 27.72], [5.65, 8.82, 0.0], [7.06, 11.52, 0.0], [7.06, 4.05, 0.0], [7.06, 6.67, 1.31], [5.65, 1.89, 1.38], [5.65, 1.89, 27.64], [7.06, 6.67, 27.72], [8.47, 8.82, 0.0], [9.89, 11.52, 0.0], [9.89, 4.05, 0.0], [9.89, 6.67, 1.31], [8.47, 1.89, 1.38], [8.47, 1.89, 27.64], [9.89, 6.67, 27.72], [1.42, 9.4, 2.2], [0.0, 4.58, 2.44], [1.42, 0.02, 2.9], [0.0, 7.35, 3.57], [1.42, 2.64, 3.84], [0.0, 10.03, 4.48], [1.41, 5.32, 4.85], [-0.0, 0.68, 5.3], [1.41, 8.01, 5.9], [-0.01, 3.33, 6.22], [1.4, 10.68, 6.81], [-0.01, 6.01, 7.24], [1.41, 1.34, 7.64], [-0.01, 8.69, 8.25], [1.4, 4.01, 8.57], [-0.01, 11.34, 9.18], [1.4, 6.71, 9.64], [-0.02, 2.0, 9.96], [1.39, 9.36, 10.65], [-0.02, 4.67, 10.91], [1.38, 11.98, 11.59], [-0.02, 7.4, 12.06], [-0.02, 10.09, 13.11], [1.39, 5.31, 13.21], [-0.02, 3.1, 14.51], [1.6, 0.4, 14.87], [1.39, 7.94, 14.52], [1.38, 5.31, 15.83], [-0.02, 10.1, 15.89], [1.39, 2.59, 16.75], [-0.02, 7.41, 16.97], [1.4, 11.97, 17.43], [-0.02, 4.64, 18.1], [1.39, 9.34, 18.39], [-0.02, 1.97, 19.04], [1.4, 6.67, 19.39], [-0.01, 11.31, 19.84], [1.4, 3.98, 20.43], [-0.01, 8.67, 20.78], [1.41, 1.32, 21.37], [-0.01, 5.99, 21.78], [1.4, 10.66, 22.21], [-0.01, 3.31, 22.79], [1.41, 8.0, 23.13], [-0.0, 0.66, 23.72], [1.41, 5.3, 24.17], [-0.0, 10.02, 24.54], [1.42, 2.63, 25.18], [0.0, 7.34, 25.45], [1.42, 0.01, 26.13], [0.0, 4.58, 26.58], [1.41, 9.39, 26.82], [4.24, 9.4, 2.2], [2.83, 4.59, 2.44], [4.24, 0.02, 2.9], [2.83, 7.35, 3.57], [4.24, 2.64, 3.84], [2.82, 10.03, 4.48], [4.24, 5.32, 4.85], [2.82, 0.68, 5.3], [4.24, 8.02, 5.9], [2.82, 3.33, 6.23], [4.23, 10.68, 6.82], [2.82, 6.01, 7.24], [4.24, 1.34, 7.66], [2.82, 8.69, 8.25], [4.23, 4.0, 8.59], [2.79, 11.32, 9.14], [4.23, 6.71, 9.64], [2.81, 1.99, 9.98], [4.22, 9.36, 10.66], [2.82, 4.69, 10.9], [4.14, 11.97, 11.49], [2.8, 7.42, 12.06], [4.21, 2.61, 12.29], [2.8, 10.09, 13.13], [4.22, 5.32, 13.2], [2.81, 3.17, 14.52], [4.27, 0.49, 14.48], [4.22, 7.94, 14.52], [4.21, 5.31, 15.82], [2.8, 10.04, 15.94], [4.22, 2.59, 16.74], [2.8, 7.38, 16.98], [4.22, 11.95, 17.54], [2.8, 4.64, 18.1], [4.21, 9.33, 18.4], [2.81, 1.96, 19.03], [4.22, 6.67, 19.39], [2.8, 11.31, 19.87], [4.23, 3.98, 20.43], [2.81, 8.66, 20.78], [4.23, 1.32, 21.36], [2.82, 5.99, 21.78], [4.22, 10.66, 22.22], [2.82, 3.31, 22.79], [4.23, 7.99, 23.13], [2.82, 0.66, 23.72], [4.23, 5.3, 24.18], [2.82, 10.02, 24.54], [4.24, 2.63, 25.18], [2.82, 7.34, 25.45], [4.24, 0.01, 26.12], [2.82, 4.58, 26.58], [4.24, 9.39, 26.82], [7.07, 9.4, 2.2], [5.65, 4.59, 2.44], [7.06, 0.02, 2.9], [5.65, 7.35, 3.57], [7.06, 2.64, 3.84], [5.65, 10.03, 4.48], [7.06, 5.32, 4.85], [5.65, 0.68, 5.3], [7.06, 8.02, 5.9], [5.64, 3.33, 6.23], [7.06, 10.68, 6.82], [5.64, 6.01, 7.24], [7.05, 1.34, 7.66], [5.64, 8.7, 8.26], [7.04, 4.0, 8.59], [5.64, 11.34, 9.16], [7.04, 6.71, 9.64], [5.63, 1.98, 10.01], [7.04, 9.36, 10.66], [5.63, 4.67, 10.92], [7.12, 11.97, 11.48], [5.63, 7.43, 12.07], [7.04, 2.61, 12.29], [5.63, 10.2, 13.17], [7.04, 5.32, 13.2], [5.63, 3.16, 14.51], [6.99, 0.49, 14.48], [7.03, 7.95, 14.52], [7.04, 5.31, 15.82], [5.63, 10.05, 15.98], [7.04, 2.59, 16.74], [5.63, 7.38, 16.98], [7.04, 11.95, 17.54], [5.63, 4.64, 18.1], [7.04, 9.33, 18.4], [5.63, 1.96, 19.02], [7.05, 6.67, 19.39], [5.64, 11.3, 19.89], [7.04, 3.98, 20.43], [5.64, 8.66, 20.78], [7.05, 1.32, 21.36], [5.64, 5.98, 21.79], [7.06, 10.66, 22.22], [5.64, 3.31, 22.79], [7.06, 7.99, 23.13], [5.64, 0.66, 23.72], [7.06, 5.3, 24.18], [5.65, 10.02, 24.55], [7.06, 2.63, 25.18], [5.65, 7.34, 25.45], [7.06, 0.01, 26.13], [5.65, 4.58, 26.58], [7.06, 9.39, 26.82], [9.89, 9.4, 2.2], [8.48, 4.58, 2.44], [9.89, 0.02, 2.9], [8.48, 7.35, 3.57], [9.89, 2.64, 3.84], [8.47, 10.03, 4.48], [9.88, 5.32, 4.84], [8.47, 0.68, 5.3], [9.88, 8.02, 5.9], [8.47, 3.33, 6.23], [9.88, 10.67, 6.81], [8.46, 6.01, 7.24], [9.87, 1.34, 7.64], [8.46, 8.69, 8.25], [9.87, 4.01, 8.58], [8.48, 11.33, 9.15], [9.87, 6.71, 9.64], [8.45, 1.99, 9.98], [9.87, 9.36, 10.65], [8.44, 4.69, 10.9], [9.87, 11.98, 11.59], [8.46, 7.42, 12.06], [9.82, 2.67, 12.23], [8.47, 10.09, 13.13], [9.87, 5.31, 13.2], [8.45, 3.17, 14.52], [9.67, 0.39, 14.88], [9.86, 7.94, 14.52], [9.87, 5.31, 15.83], [8.46, 10.04, 15.94], [9.87, 2.59, 16.76], [8.46, 7.38, 16.98], [9.87, 11.96, 17.43], [8.45, 4.64, 18.1], [9.87, 9.34, 18.39], [8.45, 1.96, 19.03], [9.87, 6.67, 19.38], [8.48, 11.31, 19.86], [9.87, 3.98, 20.43], [8.47, 8.66, 20.78], [9.87, 1.32, 21.37], [8.47, 5.99, 21.78], [9.88, 10.66, 22.21], [8.47, 3.31, 22.79], [9.88, 8.0, 23.13], [8.47, 0.66, 23.72], [9.88, 5.3, 24.17], [8.47, 10.02, 24.54], [9.89, 2.63, 25.18], [8.48, 7.34, 25.45], [9.89, 0.01, 26.13], [8.48, 4.58, 26.58], [9.89, 9.39, 26.82], [1.43, 2.67, 12.23], [-0.02, 0.88, 13.18]], "top_of_the_easiest_route_A": [[0.0, 8.82, 0.0], [1.41, 11.52, 0.0], [1.41, 4.05, 0.0], [1.41, 6.67, 1.31], [0.0, 1.89, 1.38], [0.0, 1.89, 27.64], [1.41, 6.67, 27.72], [2.82, 8.82, 0.0], [4.24, 11.52, 0.0], [4.24, 4.05, 0.0], [4.24, 6.67, 1.31], [2.82, 1.89, 1.38], [2.82, 1.89, 27.64], [4.24, 6.67, 27.72], [5.65, 8.82, 0.0], [7.06, 11.52, 0.0], [7.06, 4.05, 0.0], [7.06, 6.67, 1.31], [5.65, 1.89, 1.38], [5.65, 1.89, 27.64], [7.06, 6.67, 27.72], [8.47, 8.82, 0.0], [9.89, 11.52, 0.0], [9.89, 4.05, 0.0], [9.89, 6.67, 1.31], [8.47, 1.89, 1.38], [8.47, 1.89, 27.64], [9.89, 6.67, 27.72], [1.42, 9.41, 2.2], [0.0, 4.59, 2.44], [1.41, 0.03, 2.91], [0.0, 7.36, 3.57], [1.41, 2.65, 3.85], [0.0, 10.05, 4.49], [1.41, 5.33, 4.85], [-0.0, 0.7, 5.31], [1.41, 8.04, 5.89], [-0.01, 3.35, 6.24], [1.41, 10.71, 6.83], [-0.01, 6.03, 7.24], [1.4, 1.36, 7.66], [-0.01, 8.73, 8.24], [1.4, 4.02, 8.58], [-0.01, 11.37, 9.19], [1.41, 6.75, 9.6], [-0.01, 2.01, 10.0], [1.39, 9.4, 10.62], [0.02, 4.77, 10.88], [1.4, 12.0, 11.61], [-0.0, 7.48, 12.03], [-0.01, 10.14, 13.14], [1.41, 5.38, 13.18], [-0.01, 3.37, 14.47], [1.36, 0.52, 14.46], [1.36, 7.91, 14.51], [1.39, 5.33, 15.83], [-0.04, 10.09, 15.9], [1.36, 2.56, 16.68], [-0.02, 7.41, 16.99], [1.39, 11.95, 17.41], [-0.05, 4.59, 18.07], [1.36, 9.32, 18.43], [-0.04, 1.92, 18.96], [1.37, 6.63, 19.4], [-0.03, 11.3, 19.84], [1.38, 3.95, 20.41], [-0.03, 8.64, 20.78], [1.38, 1.3, 21.34], [-0.03, 5.96, 21.78], [1.39, 10.64, 22.21], [-0.02, 3.29, 22.78], [1.4, 7.98, 23.13], [-0.01, 0.65, 23.71], [1.4, 5.29, 24.18], [-0.01, 10.01, 24.54], [1.41, 2.62, 25.17], [-0.0, 7.33, 25.45], [1.41, 0.01, 26.12], [-0.0, 4.58, 26.58], [1.41, 9.39, 26.82], [4.24, 9.41, 2.2], [2.82, 4.59, 2.44], [4.24, 0.03, 2.91], [2.83, 7.36, 3.57], [4.24, 2.65, 3.84], [2.82, 10.05, 4.49], [4.23, 5.33, 4.84], [2.82, 0.7, 5.31], [4.24, 8.04, 5.89], [2.82, 3.34, 6.23], [4.23, 10.71, 6.82], [2.82, 6.03, 7.23], [4.23, 1.36, 7.67], [2.82, 8.73, 8.24], [4.22, 4.02, 8.59], [2.83, 11.38, 9.21], [4.22, 6.73, 9.62], [2.81, 2.01, 10.0], [4.21, 9.44, 10.66], [2.81, 4.69, 10.91], [4.21, 12.1, 11.84], [2.81, 7.42, 12.01], [4.22, 2.63, 12.28], [2.76, 9.97, 13.1], [4.21, 5.34, 13.19], [2.79, 3.17, 14.49], [4.28, 0.47, 14.51], [4.22, 7.85, 14.54], [4.19, 5.28, 15.82], [2.7, 9.86, 16.03], [4.19, 2.56, 16.7], [2.79, 7.32, 17.04], [4.21, 11.85, 17.5], [2.78, 4.6, 18.09], [4.2, 9.28, 18.46], [2.78, 1.93, 18.99], [4.2, 6.62, 19.42], [2.79, 11.29, 19.86], [4.21, 3.94, 20.42], [2.79, 8.64, 20.79], [4.21, 1.3, 21.34], [2.8, 5.96, 21.79], [4.22, 10.64, 22.2], [2.8, 3.29, 22.78], [4.22, 7.98, 23.13], [2.81, 0.65, 23.71], [4.23, 5.28, 24.18], [2.82, 10.0, 24.54], [4.23, 2.62, 25.17], [2.82, 7.33, 25.45], [4.24, 0.01, 26.12], [2.82, 4.58, 26.58], [4.24, 9.39, 26.82], [7.06, 9.41, 2.2], [5.65, 4.59, 2.44], [7.06, 0.03, 2.91], [5.65, 7.36, 3.57], [7.06, 2.65, 3.85], [5.65, 10.05, 4.49], [7.06, 5.33, 4.84], [5.65, 0.7, 5.31], [7.06, 8.04, 5.89], [5.64, 3.34, 6.23], [7.05, 10.71, 6.83], [5.64, 6.03, 7.23], [7.05, 1.36, 7.67], [5.63, 8.73, 8.24], [7.04, 4.02, 8.59], [5.62, 11.37, 9.21], [7.03, 6.74, 9.6], [5.64, 2.01, 10.02], [7.04, 9.4, 10.61], [5.62, 4.68, 10.91], [7.03, 12.0, 11.6], [5.6, 7.42, 12.0], [7.07, 2.63, 12.31], [5.72, 9.96, 13.07], [7.0, 5.41, 13.17], [5.61, 3.19, 14.5], [7.23, 0.52, 14.5], [7.07, 7.91, 14.5], [6.98, 5.38, 15.84], [5.74, 9.81, 16.07], [7.01, 2.57, 16.69], [5.59, 7.31, 17.08], [7.02, 11.93, 17.4], [5.61, 4.6, 18.1], [7.05, 9.31, 18.45], [5.62, 1.93, 18.99], [7.05, 6.63, 19.4], [5.63, 11.29, 19.86], [7.04, 3.95, 20.41], [5.63, 8.64, 20.8], [7.04, 1.3, 21.34], [5.63, 5.96, 21.79], [7.05, 10.64, 22.21], [5.64, 3.29, 22.78], [7.05, 7.98, 23.13], [5.64, 0.65, 23.71], [7.05, 5.29, 24.17], [5.64, 10.01, 24.54], [7.06, 2.62, 25.17], [5.65, 7.33, 25.45], [7.06, 0.01, 26.12], [5.65, 4.58, 26.58], [7.06, 9.39, 26.82], [9.89, 9.41, 2.2], [8.48, 4.59, 2.45], [9.89, 0.03, 2.91], [8.48, 7.36, 3.57], [9.89, 2.65, 3.85], [8.47, 10.05, 4.49], [9.88, 5.33, 4.84], [8.47, 0.7, 5.31], [9.88, 8.04, 5.89], [8.47, 3.35, 6.24], [9.88, 10.71, 6.82], [8.46, 6.03, 7.23], [9.88, 1.37, 7.67], [8.46, 8.72, 8.24], [9.87, 4.04, 8.6], [8.46, 11.37, 9.18], [9.87, 6.75, 9.62], [8.45, 2.01, 10.0], [9.87, 9.4, 10.64], [8.42, 4.76, 10.89], [9.87, 12.01, 11.6], [8.44, 7.47, 12.02], [9.88, 2.89, 12.13], [8.48, 10.13, 13.12], [9.87, 5.48, 13.17], [8.36, 3.54, 14.51], [9.96, -0.52, 14.74], [9.86, 7.99, 14.51], [9.86, 5.39, 15.84], [8.47, 10.09, 15.9], [9.83, 2.46, 16.58], [8.43, 7.41, 16.99], [9.86, 11.95, 17.42], [8.45, 4.59, 18.05], [9.85, 9.33, 18.39], [8.45, 1.93, 18.96], [9.86, 6.64, 19.37], [8.45, 11.3, 19.84], [9.86, 3.95, 20.4], [8.46, 8.64, 20.79], [9.86, 1.3, 21.34], [8.46, 5.96, 21.78], [9.87, 10.65, 22.2], [8.46, 3.29, 22.78], [9.88, 7.98, 23.13], [8.46, 0.65, 23.71], [9.88, 5.29, 24.17], [8.47, 10.01, 24.54], [9.88, 2.62, 25.17], [8.47, 7.33, 25.45], [9.88, 0.01, 26.12], [8.47, 4.58, 26.58], [9.88, 9.39, 26.82], [1.4, 2.64, 12.27], [-1.69, 1.6, 14.08]]}, "notes_on_the_results": {"doubts": ["For Cu as an interstitial, or on a site beside an interstitial Al atom, at the boundary: in this narrow cell it can travel through its periodic image, by a closed row of displaced atoms or by leaving a part of itself behind, which is no lone defect's route. Such forms, and the hops whose proposed paths do so, were set aside. "]}, "run_times": ["search for forms and paths on the learned potential PET-MAD, 22 runs (107 to 241 atoms): 2 to 4,501 s each on 8 vCPUs (AMD EPYC, Intel Xeon).", "search for forms and paths on the learned potential PET-MAD, 3 runs (239 to 241 atoms): 3,955 to 17,112 s each on 16 vCPUs (AMD EPYC).", "r²SCAN relaxations of forms, paths and saddles in the DFT code, 79 runs (107 to 241 atoms): 61 to 3,103 s each on 8 vCPUs (AMD EPYC, AMD EPYC 9755, Intel Xeon).", "r²SCAN single point, with a search for lower electronic states, in the DFT code, 22 runs (239 to 241 atoms): 29 to 45 s each on one H100.", "PBEsol stresses of the perfect crystal, for its lattice, in the DFT code (1 atoms): 4 s on 16 vCPUs (AMD EPYC).", "PBEsol single point, with a search for lower electronic states, in the DFT code, 11 runs (239 to 241 atoms): 19 to 29 s each on one H100.", "RPBE stresses of the perfect crystal, for its lattice, in the DFT code (1 atoms): 4 s on 16 vCPUs (AMD EPYC).", "RPBE single point, with a search for lower electronic states, in the DFT code, 11 runs (239 to 241 atoms): 19 to 28 s each on one H100.", "r²SCAN single point, with a search for lower electronic states, in the DFT code, 5 runs (107 to 108 atoms): 103 to 130 s each on 8 vCPUs (AMD EPYC).", "PBEsol single point, with a search for lower electronic states, in the DFT code, 5 runs (107 to 108 atoms): 45 to 67 s each on 8 vCPUs (AMD EPYC).", "RPBE single point, with a search for lower electronic states, in the DFT code, 5 runs (107 to 108 atoms): 45 to 63 s each on 8 vCPUs (AMD EPYC)."]}